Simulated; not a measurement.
{"film": "amorphous In–Ga–Zn oxide (In:Ga:Zn = 2:1:1)", "defect": "one H in an oxygen vacancy", "method": "Plane-wave PAW DFT in VASP 6.6.1, with the potentials In_d, Ga_d_GW, Zn, O and H, at 450 eV, in a periodic amorphous cell of about 72 metal atoms, made self-consistent at the one k-point (¼, ¼, ¼). Each run begins with a rough one in PBEsol, which in a charged cell gives a BRMIX warning, as it starts from neutral atoms. Every run is a single point at a structure that r²SCAN relaxed in our DFT code, in a cell that a learned potential had quenched. A defect's structure is a minimum from a search about one site. It needn't be the lowest there, nor its charge the stable one. The cell has one defect for about 100 O, and a uniform background cancels any charge. Its O are matched to the perfect film's by the least movement, which also names any vacant site, and a distance from the defect is from the nearest of that site and its H. r²SCAN and LAK are meta-GGAs, and HSE06 is a screened hybrid. A quadrupole coupling, as NMR sees it, is C_Q = eQV_zz/h, where V_zz is the largest principal value in size of the electric field gradient at the nucleus, with the atoms at rest and no spin. η is that tensor's asymmetry, from 0 to 1, and near 1 the sign of C_Q means little. Q is 2.85783 for ²H, −25.58 for ¹⁷O, 772 for ¹¹⁵In, 107 for ⁷¹Ga and 122 for ⁶⁷Zn, in mb (Pyykkö, Mol. Phys. 116, 1328, 2018), the last good to 8%. The cores are frozen, so their polarisation is left out. The atoms described are any H, any hydroxyl's O, the nearest metal to any H on metal and, where electrons are trapped, the nearby metal or pair of metals whose spheres gain most s electrons in r²SCAN. Beside an H, those must also match the metals that hold the electrons in our DFT code. If that leaves no O or no metal, the most changed one is added, which is that within 4 Å whose 1s level the defect moves most, up or down. In, Ga and Zn count as bonded to O within 2.65, 2.35 and 2.5 Å, and to H within 2.45, 2.2 and 2.25, and H to O within 1.3.", "film's_making": "The film is modelled by 8 cubic, periodic and stoichiometric cells of 171 atoms, with no surface and no hydrogen of their own. A learned potential cooled each from a melt, at 10 K/ps from 1,900 to 700 K, at no pressure. r²SCAN relaxed the cells to zero pressure, though a cube keeps a shear stress of about 1 GPa, and aged them: it put a vacancy (neutral, and +2) or a proton at each O, or a hydride beside each metal atom, relaxed, undid that and relaxed again, and kept any form that was over 0.04 eV lower with no O–O or metal–metal bond. A wider search can still find lower ones. A sputtered or ALD film isn't made so, and its structure may differ.", "known_errors": "Against PySCF's r²SCAN with all electrons in 11 small molecules, the gradients at In, Ga and Zn were on average 10 to 12% too small with the usual potentials, and 2 to 4% with semicore ones, which free the next s and p shells. With either they were about 4% too small at O, and 3% too large at H. In four cells of amorphous InGaZnO₄, semicore potentials raised In's by 10%, Ga's by 9% and Zn's by 4%. No value here is corrected for that. In five defects' cells with the usual potentials, a cutoff of 600 eV or four k-points moved an element's in r²SCAN by under 1% on average. No larger cell was tried, and no second code has repeated a film.", "lab_check": "Against seven measured couplings of Zn, Ga and O in crystalline oxides and hydroxides, r²SCAN's median miss was 20%, which misses our bar of 15%, LAK's 20% and HSE06's 18%. r²SCAN's were 20 to 26% too small at three Ga, 43% at the one Zn, and up to 17% too large at three O. With semicore potentials, which we tried afterwards, its median miss was 18%. We found none at In or H, or in a film.", "series": "Quadrupole couplings: single H atoms in oxygen vacancies in amorphous In–Ga–Zn oxide (In:Ga:Zn = 2:1:1)", "cell": {"name": "cell 2, site 107, from a later search", "atoms_with_no_defect": "In36 Ga18 Zn18 O99", "side_Å": 13.01, "film's_density_g/cm³": 6.1}, "charge": "−1", "hydrogen_is": "H on metal", "metals_about_the_vacant_site_in_the_perfect_film": "In3Zn", "atoms_within_4_Å_of_the_defect_or_described_below,_by_their_numbers_in_this_cell,_xyz_in_Å": "the vacant site: -1.38 0.39 -0.21; H 170: 0.00 0.00 0.00; Zn 57: -0.52 -0.16 -1.61; In 5: 0.22 1.38 1.21; In 31: -1.78 -1.14 0.77; In 6: -3.26 1.06 -0.34; O 125: 1.51 0.55 -1.74; O 92: -0.59 -0.27 2.39; O 90: 2.19 -0.55 1.07; O 100: -0.75 -2.07 -1.63; O 155: -0.10 -2.55 1.14; O 167: 0.35 2.76 -0.38; Ga 44: 0.99 -1.43 2.23; O 98: -1.35 2.61 1.79; O 148: -3.46 0.85 -2.54; In 29: 2.93 -0.80 -0.92; O 106: -0.66 0.61 -3.35; O 118: -3.41 -0.66 2.08; Ga 40: 1.65 2.48 -1.59; O 82: -3.19 3.23 -0.56; In 32: 0.60 -3.40 -0.72; O 91: -2.94 -2.80 0.21; O 80: 1.75 2.18 2.34; O 136: -4.95 -0.37 -0.65; Ga 53: -2.20 1.57 -3.65; In 10: -1.19 4.11 0.25", "about_this_form": ["A wider search in r²SCAN has since found a lower form at this site and charge.", "In r²SCAN this form's highest filled level lies over the conduction edge or within 0.3 eV of it, so in a larger cell the band may take its electrons.", "Its H is bonded as at charge +1, and metals nearby trap the two further electrons. Except in Ga-rich films with no In, such forms nearly always lie over their site's form at +1 in HSE06, even with the Fermi level at the conduction edge."], "nuclei": [{"nucleus": "²H of atom 170", "is": "an H on metal", "neighbours_(and_how_many_O_each_metal_has)": "Zn at 1.70 Å (3 O), In at 1.85 Å (4 O), In at 2.26 Å (4 O); nearest O at 2.37 and 2.48 Å", "C_Q_MHz": {"r²SCAN": 0.059, "LAK": 0.061, "HSE06": 0.062}, "η": {"r²SCAN": 0.34, "LAK": 0.35, "HSE06": 0.33}}, {"nucleus": "¹⁷O of atom 118", "is": "the most changed O within 4 Å", "neighbours_(and_how_many_O_each_metal_has)": "In at 2.00 Å (4 O), In at 2.08 Å (6 O), In at 2.14 Å (4 O)", "from_the_defect_Å": 3.24, "in_the_perfect_film": "In at 2.07 Å (4 O), In at 2.14 Å (6 O), In at 2.17 Å (6 O), In at 2.39 Å (6 O)", "moved_from_there_Å": 0.54, "in_the_perfect_film_in_r²SCAN": {"C_Q_MHz": -4.31, "η": 0.65}, "C_Q_MHz": {"r²SCAN": -5.48, "LAK": -5.17, "HSE06": -5.79}, "η": {"r²SCAN": 0.92, "LAK": 0.89, "HSE06": 0.92}}, {"nucleus": "⁶⁷Zn of atom 57", "is": "the nearest metal to an H on metal", "neighbours": "O at 1.90, 1.92 and 2.15 Å; H at 1.70 Å; nearest metal In at 2.88 Å", "from_the_defect_Å": 1.7, "in_the_perfect_film": "O at 1.89, 1.92, 1.94 and 2.13 Å; nearest metal In at 2.90 Å", "moved_from_there_Å": 0.31, "in_the_perfect_film_in_r²SCAN": {"C_Q_MHz": 29.3, "η": 0.82}, "C_Q_MHz": {"r²SCAN": 30.7, "LAK": 30.7, "HSE06": 31.0}, "η": {"r²SCAN": 0.68, "LAK": 0.68, "HSE06": 0.7}}, {"nucleus": "¹¹⁵In of atom 6", "is": "a metal with a share of the trapped electrons", "neighbours": "O at 2.18, 2.22, 2.24 and 2.34 Å; nearest metal In at 2.88 Å", "from_the_defect_Å": 2.0, "in_the_perfect_film": "O at 2.13, 2.14, 2.17, 2.24, 2.24 and 2.39 Å; nearest metal Ga at 3.14 Å", "moved_from_there_Å": 0.19, "s_electrons_gained_in_r²SCAN": 0.19, "in_the_perfect_film_in_r²SCAN": {"C_Q_MHz": 143, "η": 0.2}, "C_Q_MHz": {"r²SCAN": -185, "LAK": -205, "HSE06": -204}, "η": {"r²SCAN": 0.45, "LAK": 0.41, "HSE06": 0.44}}], "other_atoms_within_4_Å": {"columns": "the atom (and its neighbours), its distance from the defect in Å, C_Q in MHz in the perfect film in r²SCAN, the same here in r²SCAN, LAK and HSE06, and η here in r²SCAN", "rows": ["In 5 (4 O and 1 H, was 6 O) 1.85 157 -103 -105 -108 0.43", "In 31 (4 O and 1 H, was 6 O) 1.86 274 165 163 173 0.36", "O 125 (In2GaZn) 2.37 -2.44 3.28 3.22 3.36 0.96", "O 92 (In3Ga) 2.48 2.32 -2.07 -1.93 -2.20 0.74", "O 90 (In2Ga, was In3Ga) 2.50 -2.76 4.81 4.57 5.01 0.46", "O 100 (In2Zn, was In3Zn) 2.74 3.77 4.95 4.59 5.12 0.06", "O 155 (In2GaZn) 2.80 -0.89 1.10 1.08 1.10 0.84", "O 167 (In2Ga) 2.81 4.74 4.51 -4.18 4.75 0.96", "Ga 44 (5 O) 2.83 12.8 -11.1 -11.2 -11.5 0.85", "O 98 (In2Zn) 2.98 2.53 3.12 2.85 3.30 0.65", "O 148 (InGa2) 3.16 4.56 4.53 4.21 4.81 0.88", "In 29 (5 O) 3.17 -228 -201 -199 -213 0.38", "O 106 (InGaZn) 3.23 4.63 5.26 4.85 5.48 0.40", "Ga 40 (4 O) 3.37 21.2 20.0 20.1 20.8 0.85", "O 82 (In3Ga) 3.38 -2.33 -2.09 -1.96 -2.17 0.30", "In 32 (5 O) 3.52 135 -133 132 -143 1.00", "O 91 (In3) 3.58 3.45 3.63 3.28 3.86 0.52", "O 80 (In2Zn) 3.65 4.39 4.66 4.20 4.95 0.29", "O 136 (In3Ga) 3.68 -1.39 -1.84 -1.69 -1.97 0.31", "Ga 53 (4 O) 3.73 -11.7 -9.9 -9.9 -10.6 0.82", "In 10 (7 O) 3.75 -121 -121 -120 -126 0.28"]}, "run_times": ["r²SCAN ground state, with core levels and field gradients, in VASP, 2 runs (171 atoms): 487 to 755 s each on 16 vCPUs (AMD EPYC).", "LAK ground state, with core levels and field gradients, in VASP (171 atoms): 1,034 s on 16 vCPUs (AMD EPYC).", "HSE06 ground state, with core levels and field gradients, in VASP (171 atoms): 3,593 s on 16 vCPUs (AMD EPYC)."]}